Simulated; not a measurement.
{"series": "Sc(Me-amd)* (Me-amd is N,N'-dimethylacetamidinate, C4H9N2), on the clean faces of conductors", "what_changes": "the face", "about": "These values are gathered from the members' own records, and the series may have further members that aren't given here. A pair of members is compared in the methods that have both. The methods disagree on it if two put it in opposite orders, each by more than any stated margin, and it's otherwise too close to tell if one is within that margin. Signs are counted likewise. A percentage is null where the mean size is within the margin. Agreement between methods doesn't show that they're right.", "quantities": [{"quantity": "the energy of Sc(solid) + 4 CH4(g) + 2 NH3(g) → Sc(Me-amd)* + 6.5 H2(g), in eV", "methods_and_checks": ["Plane-wave PAW DFT. rev-vdW-DF2 made the structures and vibrations, from starts that learned potentials proposed, and r²SCAN+rVV10, optB88-vdW and RPBE are single points on those structures. optB88-vdW is close kin to rev-vdW-DF2, so their agreement shows little, and RPBE has no dispersion, so it binds large fragments too weakly. A star marks what is adsorbed. Each fragment is alone in its cell on a clean face, where a film that grows is crowded and rough. Energies are electronic, with no zero-point energy unless they say so. Against 9 binding energies of H, O and small molecules on Ru, Rh and Ir, derived from measurements, the mean absolute error was 0.33 eV (29% of the mean size) in rev-vdW-DF2, 0.49 (43%) in r²SCAN+rVV10, 0.33 (29%) in optB88-vdW and 0.29 (25%) in RPBE. In rev-vdW-DF2, all of them were too strong. RPBE's error is mostly that of NH₃ and two alkanes, which it binds too weakly or not at all. In rev-vdW-DF2, 7 differences between them of over 0.2 eV (0.61 on average) were 25% off, and 100% had the right sign. So rev-vdW-DF2 missed our pass mark (0.2 eV and 25%, with differences under 50% off and 85% right in sign). Trends between faces are barely tested. No measured case had a halogen, a precursor or a large ligand, or was on Mo or a compound. In all 26 whole reactions that were checked against tabulated enthalpies (of metal halides, carbonyls and RuO₄), all four methods put the way from the gaseous precursor to the film too far uphill, by a mean 1.6 to 1.9 eV a molecule (47% to 57% of the mean size). Their spread doesn't show this error, and how it's shared among the steps is unknown."], "members": [{"member": "Al₃Sc(111)", "rev-vdW-DF2": 2.16, "r²SCAN+rVV10": 2.53, "optB88-vdW": 1.99, "RPBE": 3.7}, {"member": "ScSi(010)", "rev-vdW-DF2": 2.38, "r²SCAN+rVV10": 2.82, "optB88-vdW": 2.15, "RPBE": 4.39}], "agreement": {"margin": 0.05, "all methods but RPBE": {"on_each_member's_sign": {"agree": 2, "disagree": 0}, "on_each_pair's_order": {"agree": 1, "disagree": 0}}, "all methods": {"on_each_member's_sign": {"agree": 2, "disagree": 0}, "on_each_pair's_order": {"agree": 1, "disagree": 0}}, "r²SCAN+rVV10 against rev-vdW-DF2": {"on_each_member's_sign": {"agree": 2, "disagree": 0}, "on_each_pair's_order": {"agree": 1, "disagree": 0}, "mean_difference": 0.405, "mean_absolute_difference_as_percent_of_the_mean_size": 17.8, "mean_absolute_difference_in_changes_between_members_as_percent_of_their_mean_size": 31.8}, "optB88-vdW against rev-vdW-DF2": {"on_each_member's_sign": {"agree": 2, "disagree": 0}, "on_each_pair's_order": {"agree": 1, "disagree": 0}, "mean_difference": -0.2, "mean_absolute_difference_as_percent_of_the_mean_size": 8.8, "mean_absolute_difference_in_changes_between_members_as_percent_of_their_mean_size": 27.3}, "RPBE against rev-vdW-DF2": {"on_each_member's_sign": {"agree": 2, "disagree": 0}, "on_each_pair's_order": {"agree": 1, "disagree": 0}, "mean_difference": 1.77, "mean_absolute_difference_as_percent_of_the_mean_size": 78.2, "mean_absolute_difference_in_changes_between_members_as_percent_of_their_mean_size": 213.6}}}]}